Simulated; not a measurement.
{"material": "amorphous Ti₀.₅Y₀.₅O₁.₀₇N₀.₄₆ on Ge", "family": "amorphous insulators on silicon, germanium and other cubic channels", "design": {"channel": "Ge", "host": "Y", "guest": "Ti", "share": 0.5, "nitrogen": 0.3}, "what": "one periodic stack of amorphous Ti₀.₅Y₀.₅O₁.₀₇N₀.₄₆ and Ge(001), with two interfaces", "formula": "Ti26Y26Ge88N28O65", "method": "A stack is periodic, with two abrupt interfaces on Ge(001), and has no native oxide, interlayer, hydrogen or fixed charge. The insulator has just enough extra anions to take the electrons of the faces' cut bonds. The insulator was melted and quenched between the faces by the learned potential PET-MAD, with every mass set to 25 u, under restraints that keep the channel whole, its back bonds free of anions, the anions apart and the film unpolarised. Then r²SCAN relaxed it for up to about eight steps at one k-point, with the channel's inner planes held, and lined up the two sides by the potentials at their atoms. The insulator's edges are medians over 6 cells of the glass alone, which PET-MAD quenched and r²SCAN relaxed. They are from PBE0 with 1/ε∞ of exact exchange, in one snapshot of PET-MAD's zero-point and 300 K vibrations. The channel's edges are HSE06's at r²SCAN's lattice, with the valence edge raised as spin–orbit coupling raises r²SCAN's. The code is our DFT code, but for the channel's lattice and spin–orbit shift and the glass's ε∞, which are VASP's.", "check_against_measurements": {"summary": "This method failed its check, against internal photoemission from one group on 12 channels and photoemission from seven groups on silicon. Between channels, a change in the insulator's conduction edge over the channel's valence edge was 0.68 eV off (root mean square), where 0.5 was allowed and predicting no change gives 0.70. A change of insulator was 0.69 eV off for electrons, against 0.64, and 0.87 for holes, against 0.92. Without silica, both were about twice as far off as predicting no change. Against internal photoemission, the conduction edges of insulators other than silica lay 0.5 eV too low on silicon, on average, and 0.5 eV too high on germanium. Barriers for holes were 0.7 eV too high on average, and Al₂O₃'s and HfO₂'s on silicon 0.9 to 2.3 eV too high. Nine of the alloy channels weren't compared, SiGe among them. The channel's gap, which the barrier for electrons subtracts, is unchecked, as are the density, the permittivity and the bonds.", "properties": {}}, "caveats": ["The potential feels no long-range field, and it sets where the ions near the interface end up, and so the interface's dipole. Melting eight pairs again in r²SCAN moved their mean barriers by up to 0.7 eV, and the standard errors leave that out.", "A stack has a gap if r²SCAN gives it over 0.3 eV at its one k-point. The others are averaged in, and the mean is unsound if they are the majority.", "By our own rule, a cell is partly crystallised if its cations' strongest Bragg peak is over half a perfect crystal's. Glassy ones have 0.15 to 0.4 of it, and some lie between.", "The hybrid's gaps of these glasses can miss those of real films by about 2 eV either way. Silica's is 9.9 eV against a measured 8.9 (Afanas'ev and Stesmans, 2000)."], "this_stack": {"electron_barrier_ev": 2.023, "hole_barrier_ev": 1.369, "r2scan_gap_at_one_k_point_ev": 0.131}, "mean_of_all_stacks": {"electron_barrier_ev": 1.512, "hole_barrier_ev": 1.881, "percent_with_a_gap": 70.0}, "partly_crystallised": false, "strongest_bragg_peak_of_the_cations": 0.217, "mean_atom_of_the_channel_faces": {"bonds_to_insulator_anions": 1.812, "bonds_to_insulator_cations": 0.062, "bonds_along_the_face": 0.125, "share_with_under_four_bonds": 0.062}, "largest_force_left_ev_angstrom": 0.848, "quench_ps": 13.8, "structure_from_learned_potential": {"lattice_angstrom": [[11.361, 0.0, 0.0], [0.0, 11.361, 0.0], [0.0, 0.0, 32.096]], "sites_fractional": [["Ge", 0.9676, 0.9775, 0.4371], ["Ge", 0.2869, 0.2492, 0.4437], ["Ge", 0.9653, 0.4635, 0.4479], ["Ge", 0.2884, 0.7747, 0.435], ["Ge", 0.4971, 0.971, 0.4324], ["Ge", 0.8051, 0.2881, 0.4464], ["Ge", 0.4972, 0.4714, 0.4442], ["Ge", 0.785, 0.7592, 0.4526], ["Ge", 0.1291, 0.3688, 0.4055], ["Ge", 0.3834, 0.1184, 0.3936], ["Ge", 0.1265, 0.8754, 0.3988], ["Ge", 0.3965, 0.6238, 0.3971], ["Ge", 0.6434, 0.3695, 0.4006], ["Ge", 0.8791, 0.1369, 0.3972], ["Ge", 0.643, 0.8519, 0.3983], ["Ge", 0.882, 0.6205, 0.4017], ["Ge", 0.0093, 0.2557, 0.3545], ["Ge", 0.2471, 0.0011, 0.3532], ["Ge", 0.001, 0.7468, 0.3552], ["Ge", 0.2506, 0.5006, 0.3578], ["Ge", 0.5081, 0.2529, 0.3543], ["Ge", 0.7499, 0.0002, 0.3558], ["Ge", 0.5089, 0.7501, 0.3519], ["Ge", 0.7518, 0.5048, 0.3553], ["Ge", 0.125, 0.125, 0.3097], ["Ge", 0.375, 0.375, 0.3097], ["Ge", 0.125, 0.625, 0.3097], ["Ge", 0.375, 0.875, 0.3097], ["Ge", 0.625, 0.125, 0.3097], ["Ge", 0.875, 0.375, 0.3097], ["Ge", 0.625, 0.625, 0.3097], ["Ge", 0.875, 0.875, 0.3097], ["Ge", 0.0, 0.0, 0.2655], ["Ge", 0.25, 0.25, 0.2655], ["Ge", 0.0, 0.5, 0.2655], ["Ge", 0.25, 0.75, 0.2655], ["Ge", 0.5, 0.0, 0.2655], ["Ge", 0.75, 0.25, 0.2655], ["Ge", 0.5, 0.5, 0.2655], ["Ge", 0.75, 0.75, 0.2655], ["Ge", 0.125, 0.375, 0.2212], ["Ge", 0.375, 0.125, 0.2212], ["Ge", 0.125, 0.875, 0.2212], ["Ge", 0.375, 0.625, 0.2212], ["Ge", 0.625, 0.375, 0.2212], ["Ge", 0.875, 0.125, 0.2212], ["Ge", 0.625, 0.875, 0.2212], ["Ge", 0.875, 0.625, 0.2212], ["Ge", 0.0, 0.25, 0.177], ["Ge", 0.25, 0.0, 0.177], ["Ge", 0.0, 0.75, 0.177], ["Ge", 0.25, 0.5, 0.177], ["Ge", 0.5, 0.25, 0.177], ["Ge", 0.75, 0.0, 0.177], ["Ge", 0.5, 0.75, 0.177], ["Ge", 0.75, 0.5, 0.177], ["Ge", 0.125, 0.125, 0.1327], ["Ge", 0.375, 0.375, 0.1327], ["Ge", 0.125, 0.625, 0.1327], ["Ge", 0.375, 0.875, 0.1327], ["Ge", 0.625, 0.125, 0.1327], ["Ge", 0.875, 0.375, 0.1327], ["Ge", 0.625, 0.625, 0.1327], ["Ge", 0.875, 0.875, 0.1327], ["Ge", 0.9952, 0.0073, 0.0867], ["Ge", 0.2471, 0.2477, 0.0864], ["Ge", 0.0071, 0.4941, 0.0896], ["Ge", 0.2554, 0.7445, 0.0844], ["Ge", 0.5073, 0.9904, 0.0874], ["Ge", 0.7484, 0.2461, 0.084], ["Ge", 0.5002, 0.4967, 0.0859], ["Ge", 0.752, 0.7492, 0.0899], ["Ge", 0.1237, 0.3793, 0.0401], ["Ge", 0.377, 0.1121, 0.0458], ["Ge", 0.1179, 0.8743, 0.0453], ["Ge", 0.3909, 0.6229, 0.0351], ["Ge", 0.6149, 0.3648, 0.0391], ["Ge", 0.8775, 0.1294, 0.0346], ["Ge", 0.6347, 0.8655, 0.0416], ["Ge", 0.873, 0.6146, 0.0503], ["Ge", 0.953, 0.3076, 0.9911], ["Ge", 0.2349, 0.0049, 0.0009], ["Ge", 0.9817, 0.7485, 0.0055], ["Ge", 0.2833, 0.4707, 0.992], ["Ge", 0.476, 0.2324, 0.9944], ["Ge", 0.7795, 0.9654, 0.9936], ["Ge", 0.5544, 0.7189, 0.9896], ["Ge", 0.7447, 0.5081, 0.0029], ["O", 0.8649, 0.8309, 0.9807], ["Ti", 0.9365, 0.9583, 0.6474], ["Y", 0.7948, 0.5797, 0.8306], ["Y", 0.9311, 0.6844, 0.6372], ["O", 0.3269, 0.9052, 0.7468], ["O", 0.505, 0.3822, 0.5801], ["O", 0.9522, 0.8017, 0.8843], ["Ti", 0.8131, 0.2504, 0.6622], ["Ti", 0.8798, 0.566, 0.5406], ["O", 0.9655, 0.3198, 0.6817], ["O", 0.3303, 0.6839, 0.9479], ["O", 0.1713, 0.9169, 0.8783], ["O", 0.0686, 0.2154, 0.5232], ["N", 0.9925, 0.5444, 0.4961], ["Ti", 0.2069, 0.2942, 0.9442], ["Y", 0.0059, 0.5114, 0.9208], ["Ti", 0.3782, 0.4884, 0.6831], ["O", 0.2407, 0.9203, 0.9517], ["N", 0.7449, 0.9811, 0.9379], ["Ti", 0.4255, 0.271, 0.6112], ["Y", 0.0477, 0.4368, 0.7332], ["N", 0.5719, 0.0335, 0.4754], ["Y", 0.7053, 0.4118, 0.9132], ["O", 0.1751, 0.2896, 0.7565], ["N", 0.3868, 0.3253, 0.6647], ["O", 0.6801, 0.8999, 0.5453], ["N", 0.7502, 0.6867, 0.5014], ["O", 0.7678, 0.279, 0.6095], ["Y", 0.6418, 0.3364, 0.5381], ["Ti", 0.2763, 0.2674, 0.707], ["O", 0.4986, 0.9374, 0.8041], ["Y", 0.658, 0.9261, 0.7009], ["Y", 0.6682, 0.0394, 0.6093], ["Ti", 0.4064, 0.7657, 0.7388], ["O", 0.5241, 0.1944, 0.8125], ["Y", 0.9273, 0.3055, 0.8357], ["Ti", 0.29, 0.5934, 0.8994], ["N", 0.8467, 0.4174, 0.969], ["N", 0.1377, 0.6491, 0.8811], ["O", 0.7881, 0.9041, 0.6444], ["N", 0.3341, 0.6667, 0.7009], ["N", 0.8978, 0.4028, 0.7757], ["O", 0.9779, 0.5499, 0.5862], ["O", 0.5622, 0.3015, 0.885], ["Ti", 0.4535, 0.0783, 0.7791], ["O", 0.6298, 0.0715, 0.8723], ["O", 0.0368, 0.3111, 0.9425], ["Y", 0.3197, 0.8716, 0.8247], ["O", 0.3724, 0.3807, 0.4355], ["O", 0.7573, 0.2193, 0.7984], ["O", 0.548, 0.7718, 0.7126], ["Y", 0.1648, 0.4884, 0.6045], ["Y", 0.7551, 0.7498, 0.9187], ["Ti", 0.2132, 0.2507, 0.5423], ["O", 0.1035, 0.023, 0.7708], ["Ti", 0.382, 0.8254, 0.924], ["N", 0.5217, 0.1318, 0.9534], ["N", 0.2004, 0.4633, 0.6811], ["Y", 0.5521, 0.2236, 0.6978], ["O", 0.4001, 0.4283, 0.737], ["O", 0.2333, 0.6669, 0.4684], ["Ti", 0.0871, 0.7834, 0.9089], ["N", 0.8579, 0.9032, 0.4666], ["Y", 0.4099, 0.5384, 0.5556], ["O", 0.7054, 0.7474, 0.853], ["Ti", 0.065, 0.2245, 0.6504], ["O", 0.5904, 0.1351, 0.5489], ["O", 0.394, 0.6996, 0.7904], ["O", 0.9841, 0.4817, 0.854], ["O", 0.9332, 0.6753, 0.7989], ["O", 0.133, 0.7905, 0.8093], ["O", 0.3605, 0.5563, 0.6224], ["Y", 0.1856, 0.8135, 0.5867], ["O", 0.1659, 0.1255, 0.9722], ["O", 0.0934, 0.2995, 0.6004], ["O", 0.1589, 0.543, 0.7874], ["N", 0.72, 0.3584, 0.7048], ["N", 0.9972, 0.0495, 0.9078], ["O", 0.321, 0.1677, 0.5796], ["Ti", 0.6716, 0.742, 0.5503], ["O", 0.8048, 0.2306, 0.8885], ["N", 0.7597, 0.2191, 0.4943], ["N", 0.1946, 0.15, 0.6774], ["O", 0.3651, 0.745, 0.8753], ["Ti", 0.1526, 0.0508, 0.9161], ["O", 0.2352, 0.1972, 0.8995], ["O", 0.5414, 0.6748, 0.5739], ["O", 0.8116, 0.705, 0.5783], ["Y", 0.9187, 0.2299, 0.5634], ["O", 0.5274, 0.4669, 0.4983], ["Y", 0.1719, 0.96, 0.7082], ["N", 0.3504, 0.3229, 0.976], ["Ti", 0.683, 0.5287, 0.706], ["O", 0.5704, 0.0628, 0.7369], ["Ti", 0.5731, 0.0052, 0.9257], ["Ti", 0.1254, 0.6542, 0.5111], ["Ti", 0.1748, 0.153, 0.7919], ["Ti", 0.0794, 0.6426, 0.8214], ["O", 0.761, 0.8677, 0.7573], ["Ti", 0.7518, 0.3638, 0.7674], ["Y", 0.413, 0.0494, 0.5235], ["O", 0.835, 0.0578, 0.5527], ["O", 0.355, 0.4978, 0.8616], ["Y", 0.4857, 0.7158, 0.6456], ["N", 0.3019, 0.1936, 0.4952], ["N", 0.5187, 0.1605, 0.6321], ["O", 0.3792, 0.1718, 0.7341], ["O", 0.4209, 0.9741, 0.8944], ["N", 0.5409, 0.907, 0.6375], ["O", 0.8389, 0.9993, 0.8447], ["N", 0.211, 0.4691, 0.9385], ["Ti", 0.835, 0.0674, 0.8968], ["O", 0.7276, 0.4001, 0.8427], ["O", 0.1269, 0.6691, 0.6317], ["Y", 0.3475, 0.5178, 0.794], ["O", 0.3345, 0.9263, 0.5664], ["Y", 0.4162, 0.1632, 0.8735], ["O", 0.7236, 0.1218, 0.6749], ["O", 0.787, 0.6404, 0.6867], ["N", 0.3105, 0.0889, 0.8156], ["O", 0.8077, 0.4286, 0.5416], ["N", 0.9941, 0.8803, 0.6927], ["O", 0.9965, 0.8673, 0.6033], ["Y", 0.6836, 0.9064, 0.817], ["Y", 0.8982, 0.8751, 0.5423], ["N", 0.0252, 0.6195, 0.7069], ["O", 0.2592, 0.4026, 0.5503], ["Y", 0.0225, 0.9562, 0.8333], ["O", 0.5486, 0.5434, 0.6758], ["O", 0.2299, 0.6354, 0.5557], ["O", 0.3775, 0.8879, 0.4598], ["O", 0.812, 0.5715, 0.9004], ["O", 0.2446, 0.8875, 0.6496], ["Y", 0.9019, 0.7501, 0.7359], ["Ti", 0.659, 0.2274, 0.8467], ["Y", 0.3752, 0.007, 0.6277], ["N", 0.6593, 0.6078, 0.967], ["Ti", 0.1722, 0.6303, 0.685], ["O", 0.0381, 0.6905, 0.9572], ["O", 0.0626, 0.167, 0.8319], ["N", 0.9432, 0.1282, 0.6348], ["Ti", 0.6954, 0.0694, 0.5107], ["N", 0.0699, 0.7945, 0.5239], ["N", 0.541, 0.8253, 0.9444], ["O", 0.6842, 0.5255, 0.7641]]}, "structure_after_r2scan": {"lattice_angstrom": [[11.361, 0.0, 0.0], [0.0, 11.361, 0.0], [0.0, 0.0, 32.096]], "sites_fractional": [["Ge", 0.9605, 0.9749, 0.4363], ["Ge", 0.2808, 0.2517, 0.4454], ["Ge", 0.9581, 0.4632, 0.4512], ["Ge", 0.2844, 0.7764, 0.4374], ["Ge", 0.4911, 0.9742, 0.4352], ["Ge", 0.7967, 0.2924, 0.4501], ["Ge", 0.4898, 0.4749, 0.4477], ["Ge", 0.778, 0.7592, 0.4546], ["Ge", 0.1232, 0.3725, 0.4056], ["Ge", 0.3784, 0.1202, 0.3941], ["Ge", 0.1243, 0.8744, 0.399], ["Ge", 0.3929, 0.626, 0.3991], ["Ge", 0.6375, 0.3732, 0.403], ["Ge", 0.8742, 0.1416, 0.3997], ["Ge", 0.6381, 0.8562, 0.3989], ["Ge", 0.8768, 0.6203, 0.4022], ["Ge", 0.0069, 0.2544, 0.3549], ["Ge", 0.2458, 0.0002, 0.3533], ["Ge", 0.9978, 0.7457, 0.3559], ["Ge", 0.2496, 0.5006, 0.3587], ["Ge", 0.5067, 0.2534, 0.3557], ["Ge", 0.7506, 0.0009, 0.3568], ["Ge", 0.5068, 0.7491, 0.3526], ["Ge", 0.7489, 0.5032, 0.3556], ["Ge", 0.125, 0.125, 0.3097], ["Ge", 0.375, 0.375, 0.3097], ["Ge", 0.125, 0.625, 0.3097], ["Ge", 0.375, 0.875, 0.3097], ["Ge", 0.625, 0.125, 0.3097], ["Ge", 0.875, 0.375, 0.3097], ["Ge", 0.625, 0.625, 0.3097], ["Ge", 0.875, 0.875, 0.3097], ["Ge", 0.0, 0.0, 0.2655], ["Ge", 0.25, 0.25, 0.2655], ["Ge", 0.0, 0.5, 0.2655], ["Ge", 0.25, 0.75, 0.2655], ["Ge", 0.5, 0.0, 0.2655], ["Ge", 0.75, 0.25, 0.2655], ["Ge", 0.5, 0.5, 0.2655], ["Ge", 0.75, 0.75, 0.2655], ["Ge", 0.125, 0.375, 0.2212], ["Ge", 0.375, 0.125, 0.2212], ["Ge", 0.125, 0.875, 0.2212], ["Ge", 0.375, 0.625, 0.2212], ["Ge", 0.625, 0.375, 0.2212], ["Ge", 0.875, 0.125, 0.2212], ["Ge", 0.625, 0.875, 0.2212], ["Ge", 0.875, 0.625, 0.2212], ["Ge", 0.0, 0.25, 0.177], ["Ge", 0.25, 0.0, 0.177], ["Ge", 0.0, 0.75, 0.177], ["Ge", 0.25, 0.5, 0.177], ["Ge", 0.5, 0.25, 0.177], ["Ge", 0.75, 0.0, 0.177], ["Ge", 0.5, 0.75, 0.177], ["Ge", 0.75, 0.5, 0.177], ["Ge", 0.125, 0.125, 0.1327], ["Ge", 0.375, 0.375, 0.1327], ["Ge", 0.125, 0.625, 0.1327], ["Ge", 0.375, 0.875, 0.1327], ["Ge", 0.625, 0.125, 0.1327], ["Ge", 0.875, 0.375, 0.1327], ["Ge", 0.625, 0.625, 0.1327], ["Ge", 0.875, 0.875, 0.1327], ["Ge", 0.9934, 0.0075, 0.0867], ["Ge", 0.2412, 0.256, 0.0879], ["Ge", 0.0014, 0.5009, 0.0907], ["Ge", 0.251, 0.7499, 0.0849], ["Ge", 0.5024, 0.9957, 0.089], ["Ge", 0.7447, 0.2499, 0.0847], ["Ge", 0.4953, 0.5006, 0.0858], ["Ge", 0.748, 0.7543, 0.0908], ["Ge", 0.1178, 0.3884, 0.0414], ["Ge", 0.3764, 0.1266, 0.0494], ["Ge", 0.1178, 0.8788, 0.0436], ["Ge", 0.3859, 0.6324, 0.0364], ["Ge", 0.6117, 0.3712, 0.0395], ["Ge", 0.8735, 0.1351, 0.0356], ["Ge", 0.6285, 0.8727, 0.0439], ["Ge", 0.8676, 0.6205, 0.051], ["Ge", 0.948, 0.3185, 0.9937], ["Ge", 0.2289, 0.0322, 0.0064], ["Ge", 0.9731, 0.7536, 0.0059], ["Ge", 0.2744, 0.4808, 0.9942], ["Ge", 0.4695, 0.2397, 0.9952], ["Ge", 0.7681, 0.9752, 0.9962], ["Ge", 0.5483, 0.7318, 0.9928], ["Ge", 0.7377, 0.5174, 0.0037], ["O", 0.8624, 0.8499, 0.9852], ["Ti", 0.9203, 0.9664, 0.6494], ["Y", 0.7862, 0.5808, 0.8305], ["Y", 0.9153, 0.6893, 0.6391], ["O", 0.3146, 0.9113, 0.7519], ["O", 0.4891, 0.395, 0.5835], ["O", 0.9473, 0.8194, 0.8872], ["Ti", 0.7891, 0.2652, 0.6627], ["Ti", 0.8683, 0.5747, 0.542], ["O", 0.9421, 0.3256, 0.6831], ["O", 0.2307, 0.7382, 0.9444], ["O", 0.1619, 0.9227, 0.8869], ["O", 0.054, 0.2275, 0.5239], ["N", 0.9858, 0.5468, 0.4983], ["Ti", 0.2031, 0.3028, 0.9472], ["Y", 0.9912, 0.5065, 0.9192], ["Ti", 0.3641, 0.495, 0.6837], ["O", 0.2536, 0.9653, 0.9572], ["N", 0.728, 0.9857, 0.9408], ["Ti", 0.4044, 0.2783, 0.6113], ["Y", 0.0266, 0.4423, 0.7344], ["N", 0.5606, 0.0384, 0.4784], ["Y", 0.6985, 0.4092, 0.9113], ["O", 0.1528, 0.2971, 0.7576], ["N", 0.3566, 0.3314, 0.6637], ["O", 0.6655, 0.9047, 0.547], ["N", 0.7446, 0.6927, 0.5043], ["O", 0.7454, 0.2879, 0.6082], ["Y", 0.6312, 0.3433, 0.5452], ["Ti", 0.2499, 0.2701, 0.7068], ["O", 0.4936, 0.9478, 0.8051], ["Y", 0.6388, 0.9401, 0.7031], ["Y", 0.6541, 0.0529, 0.6119], ["Ti", 0.3927, 0.7726, 0.7425], ["O", 0.5056, 0.2006, 0.8135], ["Y", 0.9103, 0.2937, 0.8328], ["Ti", 0.2704, 0.5968, 0.8946], ["N", 0.8366, 0.4209, 0.9707], ["N", 0.1137, 0.6435, 0.8779], ["O", 0.7709, 0.9164, 0.649], ["N", 0.3148, 0.653, 0.7137], ["N", 0.8747, 0.4144, 0.7771], ["O", 0.9618, 0.5558, 0.5888], ["O", 0.5472, 0.305, 0.8875], ["Ti", 0.4357, 0.0819, 0.7792], ["O", 0.6159, 0.0772, 0.8742], ["O", 0.0337, 0.3226, 0.9458], ["Y", 0.323, 0.8754, 0.8293], ["O", 0.3677, 0.3813, 0.439], ["O", 0.7397, 0.2265, 0.7983], ["O", 0.5265, 0.7855, 0.7118], ["Y", 0.1481, 0.493, 0.6073], ["Y", 0.7761, 0.7554, 0.9185], ["Ti", 0.199, 0.2564, 0.5433], ["O", 0.0903, 0.0284, 0.772], ["Ti", 0.353, 0.842, 0.9271], ["N", 0.5043, 0.1346, 0.954], ["N", 0.1805, 0.4664, 0.6842], ["Y", 0.5243, 0.2432, 0.6996], ["O", 0.4042, 0.4194, 0.7352], ["O", 0.2381, 0.6745, 0.4745], ["Ti", 0.0859, 0.7744, 0.9113], ["N", 0.8533, 0.9015, 0.4665], ["Y", 0.3942, 0.5472, 0.5581], ["O", 0.7069, 0.7585, 0.8557], ["Ti", 0.0413, 0.2294, 0.6514], ["O", 0.5748, 0.1432, 0.5511], ["O", 0.3958, 0.7091, 0.7945], ["O", 0.9543, 0.4605, 0.8571], ["O", 0.9222, 0.6909, 0.8007], ["O", 0.1343, 0.8068, 0.8124], ["O", 0.3407, 0.5691, 0.6257], ["Y", 0.1695, 0.8135, 0.5902], ["O", 0.1503, 0.1477, 0.9782], ["O", 0.0735, 0.3063, 0.602], ["O", 0.1432, 0.5545, 0.7849], ["N", 0.6987, 0.3738, 0.7049], ["N", 0.9816, 0.0661, 0.9139], ["O", 0.3021, 0.1701, 0.5803], ["Ti", 0.6568, 0.7485, 0.5527], ["O", 0.7897, 0.2388, 0.8887], ["N", 0.7498, 0.2274, 0.4985], ["N", 0.1688, 0.1485, 0.6782], ["O", 0.3572, 0.7396, 0.8807], ["Ti", 0.1397, 0.0628, 0.9213], ["O", 0.2291, 0.2018, 0.9039], ["O", 0.5228, 0.6878, 0.5755], ["O", 0.7952, 0.7118, 0.5811], ["Y", 0.9044, 0.236, 0.5646], ["O", 0.5164, 0.4758, 0.5019], ["Y", 0.1618, 0.963, 0.711], ["N", 0.3434, 0.333, 0.9801], ["Ti", 0.6622, 0.5426, 0.7066], ["O", 0.5487, 0.0807, 0.7365], ["Ti", 0.5579, 0.0068, 0.9273], ["Ti", 0.1168, 0.659, 0.5125], ["Ti", 0.1649, 0.1569, 0.792], ["Ti", 0.0735, 0.6617, 0.818], ["O", 0.7417, 0.8782, 0.7586], ["Ti", 0.7315, 0.3757, 0.7683], ["Y", 0.3978, 0.0502, 0.5258], ["O", 0.8211, 0.0613, 0.5536], ["O", 0.3212, 0.5051, 0.8547], ["Y", 0.4563, 0.7373, 0.6471], ["N", 0.2896, 0.1956, 0.4967], ["N", 0.499, 0.1711, 0.6337], ["O", 0.3473, 0.1726, 0.7358], ["O", 0.4097, 0.9715, 0.8925], ["N", 0.5255, 0.9227, 0.6379], ["O", 0.8342, 0.0141, 0.8472], ["N", 0.2127, 0.4821, 0.94], ["Ti", 0.8217, 0.0768, 0.8998], ["O", 0.6983, 0.4064, 0.8407], ["O", 0.1096, 0.6742, 0.635], ["Y", 0.334, 0.5292, 0.7859], ["O", 0.3138, 0.9316, 0.5692], ["Y", 0.4051, 0.1639, 0.8745], ["O", 0.7024, 0.1389, 0.6767], ["O", 0.7713, 0.651, 0.6882], ["N", 0.297, 0.0896, 0.8183], ["O", 0.7948, 0.4399, 0.5426], ["N", 0.982, 0.8936, 0.695], ["O", 0.9806, 0.8723, 0.6055], ["Y", 0.6779, 0.9161, 0.8199], ["Y", 0.8835, 0.8783, 0.5441], ["N", 0.0086, 0.629, 0.7099], ["O", 0.2482, 0.4059, 0.554], ["Y", 0.0191, 0.9644, 0.8376], ["O", 0.5269, 0.5611, 0.6764], ["O", 0.2129, 0.6388, 0.5592], ["O", 0.3712, 0.8914, 0.462], ["O", 0.7989, 0.5729, 0.9006], ["O", 0.2599, 0.8692, 0.6555], ["Y", 0.8827, 0.7622, 0.7366], ["Ti", 0.6392, 0.2353, 0.8457], ["Y", 0.3578, 0.0162, 0.6296], ["N", 0.6578, 0.6281, 0.9711], ["Ti", 0.1556, 0.6332, 0.6888], ["O", 0.9936, 0.6881, 0.9548], ["O", 0.0581, 0.1686, 0.8342], ["N", 0.92, 0.1356, 0.6346], ["Ti", 0.6824, 0.0798, 0.5142], ["N", 0.0547, 0.7946, 0.5272], ["N", 0.5044, 0.8363, 0.9517], ["O", 0.6669, 0.5392, 0.7645]]}, "definitions": "The barrier for holes is the channel's valence edge less the insulator's, and that for electrons is the insulator's conduction edge less the channel's. By our own rule, the glass's valence edge passes over one filled level for every 20 anions, which in oxides usually puts it 0.2 to 0.7 eV under the highest, and with nitrogen can put it further. Its conduction edge passes over up to as many empty levels that are spread over fewer than ten atoms.", "run_times": ["r²SCAN and HSE06 on the channel's crystal in our DFT code (8 atoms): 44 s on 16 vCPUs (Intel Xeon).", "melt, quench and vibrations of the glass with PET-MAD, 6 runs (106 atoms): 1,132 to 1,298 s each on 4 vCPUs (Intel Xeon).", "r²SCAN relaxation of the glass in our DFT code, 6 runs (106 atoms): 189 to 820 s each on 16 vCPUs (AMD EPYC, Intel Xeon).", "levels of the glass in our DFT code, once with HSE06 and twice with dielectric-dependent PBE0, 6 runs (106 atoms): 307 to 588 s each on 16 vCPUs (AMD EPYC, Intel Xeon).", "melt and quench of the insulator on the channel with PET-MAD, 10 runs (233 atoms): 724 to 2,183 s each on 16 vCPUs (AMD EPYC, Intel Xeon).", "r²SCAN relaxation of the stack in our DFT code, 10 runs (233 atoms): 303 to 699 s each on 16 vCPUs (AMD EPYC, Intel Xeon)."]}